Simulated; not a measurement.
{"formula": "Zn2MnPd2O8", "space_group": "C2/m", "property": "magnetic ground state among collinear orders", "method": {"name": "r²SCAN", "program": "dft", "known_error": "On insulators without a U in our tests, it told rightly whether a magnet has a net moment or is an antiferromagnet in 124 of 135, missed measured ordered moments by 0.4 μB on average, and gave an order to 9 of 22 that really have none. Its competing phases and elements may have used one too. Put on one zero, their energies agreed within 0.13 meV per atom in nine of ten, but about one magnetic run in fifty ended in another state."}, "notes": ["The moments are spins alone, and a site's is that within a sphere whose radius is about 0.4 of its atom's shortest bond."], "caution": "Some of these results are doubtful; see the notes after them.", "values": {"magnetic_order": "antiferromagnetic", "kind_of_order_is_decided_in_this_method": true, "net_moment_μB_per_formula_unit": 0.0, "site_moments_μB": {"Mn": [2.53, -2.53]}, "list_of_orders": [{"order": "the ground state's order (spins opposed in none of the Mn–Mn pairs at 5.03 Å and half at 5.66 Å)", "energy_meV_per_magnetic_atom": -1.4}, {"order": "parallel spins", "energy_meV_per_magnetic_atom": 0}, {"order": "spins opposed in none of the Mn–Mn pairs at 5.03 Å and all at 5.66 Å", "energy_meV_per_magnetic_atom": 0.3}, {"order": "spins opposed in all of the Mn–Mn pairs at 5.03 Å and half at 5.66 Å", "energy_meV_per_magnetic_atom": 1.3}]}, "structure": {"cell": {"a": 9.649, "b": 5.927, "c": 5.028, "beta": 100.17}, "sites": [["Zn", "4i", 0.2981, 0, 0.9238], ["Mn", "2a", 0, 0, 0], ["Pd", "4h", 0, 0.2504, 0.5], ["O", "4i", 0.105, 0, 0.3533], ["O", "4i", 0.3886, 0, 0.6099], ["O", "8j", 0.1176, 0.2223, 0.8734]], "relaxed_in": "r²SCAN", "starting_structure": "a calculated one, made by putting other elements into a structure from the Materials Project or the Crystallography Open Database and relaxing it with the learned potential PET-OMat"}, "ground_state": {"method": "r²SCAN", "program": "dft", "energy_above_hull_meV_per_atom": 39}, "notes_on_the_results": {"notes": ["By their coarse meshes of k-points, the list's energies can be several meV off.", "Spins are parallel out to 5.03 Å, and opposed in half of the Mn–Mn pairs at 5.66 Å and in all at 5.93 Å. The spins form alternating (110) layers, 5.0 Å apart.", "This is the lowest state found from seven collinear starts. The list's distances and energies, per Mn, are from rougher runs with fewer k-points, on the structure relaxed from parallel spins. With the full k-points, and relaxed only where that promised a gain, this state lies 1.4 meV per Mn below parallel spins. Relaxing this order promised next to no gain, so its structure is the one to which the parallel start relaxed. The list leaves out further states, from +2.3 up.", "Without a U, the gap in r²SCAN of a compound with moments on an open d shell can be several times too narrow."]}}